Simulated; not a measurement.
{"formula": "Cs2Hg3S4", "space_group": "Ibam", "property": "the gap's shift by zero-point motion and by warming, and its slope", "method": {"name": "the gap with temperature, starting from the crystal as relaxed in r²SCAN+rVV10", "program": "VASP 6.6.1; our DFT code; the learned potential PET-OMAD; the learned potential PET-MAD", "settings": {"functional": "r2SCAN"}, "run_in": "r²SCAN", "by_quantity": ["band gap: r²SCAN+rVV10's gap plus its shift to 300 K, by r²SCAN's harmonic phonons, and in part a learned potential's expansion of a structure that it relaxed and DFT didn't", "slope of the gap with temperature, zero-point shift of the gap: r²SCAN's harmonic phonons, and in part a learned potential's expansion of a structure that it relaxed and DFT didn't"], "in_general": "Second-order perturbation theory (Allen, Heine and Cardona, non-adiabatic) shifts the ground state's band edges by PBEsol's or r²SCAN's harmonic phonons, corrected for long polar waves. Thermal expansion comes from a learned potential, which relaxes the crystal itself, and its effect from the ground state's method. Anharmonicity, spin–orbit coupling and excitons are omitted. PBE's zero-point shifts mostly lie within 25% of measured ones (Miglio and others, 2020), and slopes are usually too gentle. A run that names no functional takes r²SCAN where the tool allows that for the crystal, and otherwise PBEsol. In our tests on 15 crystals, r²SCAN's zero-point shifts were 40% over measured ones at the median. PBEsol's shifts are ABINIT's or Quantum ESPRESSO 7.5's, with our own pseudopotentials. r²SCAN's are VASP's, from displaced supercells. Our scripts join the sums and work out α, the expansion, supercells' force constants and, outside ABINIT, the longest waves."}, "caution": "Some of these results are doubtful; see the notes after them.", "values": {"zero-point_shift_of_the_gap_with_r²SCAN's_phonons_in_meV": -210, "shift_of_the_gap_at_300_K_from_the_static_crystal's_with_r²SCAN's_phonons_in_meV": -544, "change_of_the_gap_with_temperature_near_300_K_with_r²SCAN's_phonons_in_meV/K": -1.424, "change_of_the_gap_with_temperature_near_300_K_at_a_fixed_lattice_with_r²SCAN's_phonons_in_meV/K": -1.255, "zero-point_shift_of_the_gap_at_a_fixed_lattice_with_r²SCAN's_phonons_in_meV": -201, "shift_of_the_gap_at_300_K_at_a_fixed_lattice_with_r²SCAN's_phonons_in_meV": -494, "band_gap_at_300_K_with_r²SCAN's_phonons_in_eV": 1.72, "Fröhlich_coupling_α_of_the_more_strongly_coupled_carrier_with_r²SCAN's_phonons": 6.3}, "structure": {"cell": {"a": 6.252, "b": 11.627, "c": 14.379}, "sites": [["Cs", "8j", 0.2407, 0.3799, 0], ["Hg", "4a", 0, 0, 0.25], ["Hg", "8g", 0, 0.3431, 0.25], ["S", "16k", 0.2215, 0.1326, 0.1414]], "relaxed_in": "r²SCAN+rVV10", "starting_structure": "a measured one from the Crystallography Open Database"}, "notes_on_the_results": {"notes": ["The gap with temperature, by the non-adiabatic theory of Allen, Heine and Cardona in VASP, with r²SCAN's electrons and harmonic phonons in the ground state's own cell. Between the ground state's band edges this calculation has a gap of 2.29 eV.", "At a fixed lattice, zero-point motion moves the valence edge (at a point near k = (0.2, 0, 0)) by +124 meV and the conduction edge (at Γ) by −78, and so the gap by −201. At 300 K these are +288, −206 and −494 meV.", "For comparison, the long-range field of polar phonons alone would bind a hole by 106 meV (α = 6.3, with ⟨√m⟩² = 2.4 electron masses), and an electron by 39 meV (α = 2.3, with ⟨√m⟩² = 0.32 electron masses). That is Fröhlich's αħω, with ε∞ = 5.0, ε₀ = 16.9 and a mean polar phonon of 17 meV. The Born charges and ε∞ are by perturbation theory in our DFT code, with r²SCAN.", "The phonons' mean energy is 16 meV. The atoms' root mean square displacements along one axis at 0 and 300 K are, in pm: S 6.0 and 14.5; Cs 5.1 and 16.1; Hg 4.4 and 15.4.", "The thermal expansion is by the quasi-harmonic approximation to first order, in the learned potential PET-OMAD, on a structure that the potential relaxed and DFT didn't. Put on the ground state's own cell, it changes the volume by +0.50% at 0 K and +2.64% at 300 K, by which temperature it has changed a by +1.50%, b by +0.58% and c by +0.53%. In r²SCAN+rVV10 that moves the gap by −8 and −50 meV, with a slope of −0.169 meV/K near 300 K. A second learned potential, PET-MAD, gives its own expansion, likewise of a structure that it relaxed, by which the gap in r²SCAN+rVV10 moves by −8 and −40 meV, with a slope of −0.130 meV/K. Such potentials' expansions are typically 10 to 20% off measurement, and they often err on which axis expands more.", "In all, the gap lies −210 meV from the static crystal's at 0 K, and −544 meV at 300 K. Near 300 K it changes by −1.424 meV/K: −1.255 by vibrations and −0.169 by expansion. With r²SCAN+rVV10's static gap of 2.26 eV, that leaves 1.72 eV at 300 K.", "The phonons were calculated in one supercell, of 72 atoms and with one wave vector for its electrons, and interpolated to a mesh of 12×12×12, with a correction for longer polar waves. Halving that mesh moves the shifts at 0 and 300 K by 22 and 6 meV, and the slope by 0.07 meV/K. Another valley lies close to the valence edge, and may shift differently. A hole couples so strongly that it may well trap itself, which this theory leaves out. The sum's broadening, of 20 meV, makes the polar phonons' part of the slope a tenth or two too steep. The valence edge's shift was taken 0.08 Å⁻¹ from it, at the nearest point that the sums' meshes hold, which makes it less sure. Spin–orbit coupling is left out, which with Hg can change an edge and its shift."], "on_the_method": {"caveats": ["Another valley lies close to the valence edge, and may shift differently. A hole couples so strongly that it may well trap itself, which this theory leaves out.", "A second learned potential, PET-MAD, gives its own expansion, likewise of a structure that it relaxed, by which the gap in r²SCAN+rVV10 moves by −8 and −40 meV, with a slope of −0.130 meV/K. Such potentials' expansions are typically 10 to 20% off measurement, and they often err on which axis expands more."]}}, "run_times": {"this_calculation": ["Our DFT code, r²SCAN single point (18 atoms, 45 k-points): 10 s on 4 vCPUs (AMD EPYC).", "Our DFT code, r²SCAN DFPT permittivity and Born charges with their ground state (18 atoms, 45 k-points, further k-points of its own for the field's response): 56 s on 16 vCPUs (Intel Xeon).", "The learned potential PET-OMAD, relaxation, and quasi-harmonic phonons in supercells (18-atom unit cell): 2.3 min on 4 vCPUs (Intel Xeon).", "Our DFT code, r²SCAN+rVV10 single point, 7 runs (18 atoms, 80 k-points): 5 to 23 s each on 16 vCPUs, summing to 1.7 min.", "Our DFT code, r²SCAN+rVV10 single point with band energies, 8 runs (18 atoms, 24 k-points): from 7 s to 34 s (both of those: bands at 42 k-points) on 16 vCPUs, summing to 2.8 min.", "Our DFT code, r²SCAN+rVV10 single point with band energies, 2 runs (18 atoms, 24 k-points): 17 s (bands at 1 k-point) and 19 s (bands at 8 k-points) on 4 vCPUs (Intel Xeon).", "The learned potential PET-MAD, relaxation, and quasi-harmonic phonons in supercells (18-atom unit cell): 2.8 min on 4 vCPUs (Intel Xeon)."]}}